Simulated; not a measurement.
{"formula": "AgGaCr4S8", "space_group": "F-43m", "property": "magnetic ground state among collinear orders", "method": {"name": "r²SCAN", "program": "dft", "known_error": "On insulators without a U in our tests, it told rightly whether a magnet has a net moment or is an antiferromagnet in 124 of 135, missed measured ordered moments by 0.4 μB on average, and gave an order to 9 of 22 that really have none. Its competing phases and elements may have used one too. Put on one zero, their energies agreed within 0.13 meV per atom in nine of ten, but about one magnetic run in fifty ended in another state."}, "notes": ["The moments are spins alone, and a site's is that within a sphere whose radius is about 0.4 of its atom's shortest bond.", "A label such as S2 counts that element's sites, in the structure's order."], "caution": "Some of these results are doubtful; see the notes after them.", "structure": {"cell": {"a": 10.099}, "sites": [["Ag", "4a", 0, 0, 0], ["Ga", "4c", 0.25, 0.25, 0.25], ["Cr", "16e", 0.6283, 0.6283, 0.6283], ["S", "16e", 0.3829, 0.3829, 0.3829], ["S", "16e", 0.8608, 0.8608, 0.8608]], "relaxed_in": "r²SCAN", "starting_structure": "a calculated one, made by putting other elements into a structure from the Materials Project or the Crystallography Open Database and relaxing it with the learned potential PET-OMat"}, "values": {"magnetic_order": "antiferromagnetic", "kind_of_order_is_decided_in_this_method": true, "net_moment_μB_per_formula_unit": 0.0, "site_moments_μB": {"Cr": [2.74, -2.74], "S2": [0.1, -0.1]}, "list_of_orders": [{"order": "the ground state's order (spins opposed in none of the Cr–Cr pairs at 3.47 Å, 2/3 at 3.68 Å and 2/3 at 6.19 Å)", "energy_meV_per_magnetic_atom": -3.3}, {"order": "parallel spins", "energy_meV_per_magnetic_atom": 0}, {"order": "spins opposed in 2/3 of the Cr–Cr pairs at 3.47 Å, none at 3.68 Å and 2/3 at 6.19 Å", "energy_meV_per_magnetic_atom": 32}, {"order": "spins opposed in half of the Cr–Cr pairs at 3.47 Å, half at 3.68 Å and half at 6.19 Å", "energy_meV_per_magnetic_atom": 34}]}, "ground_state": {"method": "r²SCAN", "program": "dft", "energy_above_hull_meV_per_atom": 0}, "notes_on_the_results": {"notes": ["By their coarse meshes of k-points, the list's energies can be several meV off.", "Spins are parallel out to 3.48 Å, and opposed in 2/3 of the Cr–Cr pairs at 3.66 Å. The spins form (100) layers 2.6 Å apart, two up and two down.", "This is the lowest state found from seven collinear starts. The list's distances and energies, per Cr, are from rougher runs with fewer k-points, on the structure relaxed from parallel spins. With the two compared states relaxed and with the full k-points, this state lies 4.1 meV per Cr below parallel spins. The list leaves out further states, from +37 up.", "In its magnetic order, a distortion strains the crystal by up to 0.2%, which is averaged out in the structure that is given.", "Without a U, the gap in r²SCAN of a compound with moments on an open d shell can be several times too narrow."]}}